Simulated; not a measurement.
{"formula": "ZnAs", "space_group": "Pbca", "property": "the gap in a hybrid whose share of exact exchange follows the crystal's screening", "method": {"name": "a dielectric-dependent hybrid, starting from the crystal as relaxed in r²SCAN", "program": "dft", "run_in": "DD-r²SCANH with spin–orbit coupling", "in_general": "DD-r²SCANH is r²SCAN with a share 1/ε∞ of exact exchange at every range. Elements beyond Ni bring spin–orbit coupling, except beside some lanthanides. Zero-point motion, narrowing wide gaps by up to 1 eV, is omitted. Allowing for both, over 39 solids (Riemelmoser et al., 2026, Nat. Commun. 17, 8323) its mean error was 0.1 eV for gaps under 4.5 eV and 0.4 above. HSE06 rivals it only below 2 eV. The DFT code gives the permittivity and the levels, and our own scripts find the band edges among them.", "caveats": ["This hybrid has no fitted number, but its authors chose r²SCAN as its base by agreement with measured band gaps, and this crystal may have been among those compared."]}, "notes": ["The DFT code calculated the crystal as relaxed in r²SCAN, with no atom moved, in the dielectric-dependent hybrid DD-r²SCANH, which here is r²SCAN with 6.1% exact exchange at every range."], "structure": {"cell": {"a": 5.676, "b": 7.24, "c": 7.563}, "sites": [["Zn", "8c", 0.0361, 0.1149, 0.1333], ["As", "8c", 0.1367, 0.5738, 0.8991]], "relaxed_in": "r²SCAN", "starting_structure": "a measured one from the Crystallography Open Database"}, "values": {"band_gap_by_DD-r²SCANH_in_eV": 0.87, "excess_of_the_least_direct_gap_over_the_band_gap_by_DD-r²SCANH_in_eV": 0.43, "electronic_permittivity_by_r²SCAN": 16.49}, "notes_on_the_results": {"notes": ["That share is the inverse of the electronic permittivity, which by perturbation theory in r²SCAN is 16.5, the mean of the principal values 15.3, 15.8 and 18.3.", "Band gap in DD-r²SCANH, with spin–orbit coupling: 0.87 eV, indirect, from a point near k = (0.45, 0, 0) to a point near k = (0.28, 0.24, 0.12). At their nearest, the two edges' k-points lie 0.30 Å⁻¹ apart. The least direct gap is 1.30 eV, at a point near k = (0.47, 0, 0). Without the coupling the band gap is the same. The change that the coupling makes was found on a coarser k-mesh. Here k is in the reciprocal axes of the conventional cell."]}, "run_times": {"this_calculation": ["r²SCAN DFPT permittivity and Born charges with their ground state (16 atoms, 72 k-points, 336-point k-mesh for the density and further k-points of its own for the field's response): 2.2 min on 16 vCPUs (Intel Xeon).", "r²SCAN-based global hybrid single point, 2 runs (16 atoms): 23 s (3×3×3 k-mesh) and 47 s (54 k-points) on 16 vCPUs (AMD EPYC).", "r²SCAN-based global hybrid single point with band energies, 2 runs (16 atoms, bands at 8 k-points): 99 s (3×3×3 k-mesh) and 10 min (54 k-points) on 16 vCPUs (AMD EPYC).", "r²SCAN+SOC single point with band energies (16 atoms, 48 k-points, with a search for the band edges over many further k-points): 28 s on 16 vCPUs (AMD EPYC).", "r²SCAN-based global hybrid+SOC single point (16 atoms, 3×3×3 k-mesh): 4.2 min on 16 vCPUs (AMD EPYC).", "r²SCAN-based global hybrid+SOC single point with band energies (16 atoms, 3×3×3 k-mesh, bands at 3 k-points): 7.8 min on 16 vCPUs (AMD EPYC).", "Together these used 7.3 vCPU-hours."]}}